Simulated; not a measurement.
{"material": "amorphous SiO₂/largely crystalline HfO₂ with an oxide layer of 50% Nd and 50% Sc, at 3.6×10¹⁴ cations/cm²", "family": "thinner and thicker dipole layers between amorphous silica and largely crystalline hafnia", "design": {"dopant": "Sc", "codopant": "Nd", "share": 50, "cations": 4}, "added_cations_1e14_per_cm2": {"Nd": 1.81, "Sc": 1.81}, "method": "Learned potentials made this structure. NEP89 quenched the two films, and PET-MAD relaxed them, and then, with every mass set to 25 u, melted the middle of the stack at 5000 K, held it at 3200 K for 4.5 ps, cooled it to 1400 K in 9 ps and then to 100 K, and relaxed it. r²SCAN in our DFT code at 500 eV (PAW, Γ point, dipole correction) then relaxed it for up to 12 steps, towards 0.12 eV/Å. Atoms tagged 0 stayed where the potentials put them, and those tagged 2 moved as one body. The undoped stacks' and crystalline oxides' values were calculated beforehand in our DFT code, with the same PAW files. A threshold shift is the vacuum step of a blank, which is the same stack with a layer of HfO₂, less this stack's. The learned potential is poor for open 4f shells, so it melted La in place of Nd, and only the DFT relaxation tells the two apart. There Nd is trivalent, with its 4f electrons held in the core, so their levels are left out of the gap. The blank's layer has as many cations as this one. What HSE06 adds to the blank is taken from a blank with eight. No cell was tested for whether bonds still join the silica to the hafnia.", "check_against_measurements": "At this dose the method failed its check. With La, Al and Y, mean shifts from the blank were 0.165 V off, where predicting no shift gives 0.166, though the three came out in the measured order. From the stack with no layer, which wasn't the check's zero, they were 0.05 V off. The measured values were interpolated or scaled from other doses, and the other elements and quantities are unchecked at this one. No measured shift was compared for Nd. Measured with Sc alone, in other stacks: −0.05 V for a whole film of its oxide, with fixed charge taken out (Adachi et al., ECS Transactions 11(4), 157, 2007).", "limits": "There is no silicon channel, gate metal or fixed charge, and the layer was put at the interface by hand. The potentials have no explicit long-range electrostatics. PET-MAD's energies favour large dipoles more than r²SCAN's do, so it probably exaggerates differences between layers. The slab's free faces can set its gap. The melt's height is fixed by an assumed volume for each oxide, which the added thickness mostly repeats.", "note": "This is one small glass. Its step scatters from glass to glass by 0.6 to 1.2 V, depending on the layer, so only the mean of many is a prediction. A state's shares are as our DFT code divides it among the atoms, and another division would give other shares.", "caution": "Some of these results are doubtful; see the notes after them.", "zero_of_the_shifts": "The blank only adds HfO₂ to HfO₂, which should shift nothing, yet its vacuum step lies 0.21 ± 0.05 V from that of the stack with no layer, for an unknown cause. So the zero of these shifts is unsure by about that much, and those from the blank were mostly more negative than the measured ones.", "threshold_shift_of_all_cells_V": {"mean": -0.239, "standard_error": 0.07, "cells": 127, "mean_from_the_stack_with_no_layer": -0.028}, "r2SCAN": {"vacuum_step_hafnia_less_silica_eV": -1.105, "slab_gap_eV": 4.043, "highest_filled_state_shares": {"O": 0.94, "Si": 0.0, "Hf": 0.04, "Nd": 0.0, "Sc": 0.01}, "lowest_empty_state_shares": {"O": 0.38, "Si": 0.0, "Hf": 0.55, "Nd": 0.0, "Sc": 0.06}, "threshold_shift_V": -0.25, "largest_force_left_eV_per_angstrom": 0.098, "dopants": {"Nd": {"effective_coordination_number": 5.78, "oxygen_bond_angstrom": 2.42, "share_of_its_oxygens_on_Si": 0.42, "share_of_its_oxygens_on_Hf": 0.75}, "Sc": {"effective_coordination_number": 5.91, "oxygen_bond_angstrom": 2.108, "share_of_its_oxygens_on_Si": 0.18, "share_of_its_oxygens_on_Hf": 1.0}}, "Si_O_Si_bridges": 44, "oxygens_on_one_Si": 8, "O_O_bonds": 0}, "structure_from_the_learned_potentials": {"cell_angstrom": [10.5, 10.5, 28.0], "elements": "O O O O O O Si Si O Si Si O Si Si O O O Si O O O O O Si O Si O O O O O O Si O O Si Si Si O Si O O O O Si O O O Si O O Si Si Si O Si O O O Si O Si O O O Si O O O Si O O O Hf O Hf O O Hf O O O O O Hf Hf O O O O O O Hf O Hf O O O O Hf O O O O O O Hf Hf Hf Hf O O Hf O O O Hf Hf O O O Hf O O O Hf Hf Hf O Hf O O O Hf Hf O O Hf O O O O O Hf Nd O O O Nd O Sc O O Sc", "tags": "0100101101011100000011111000011001011101100101010000111000100011111111112112211222121222121121121111222111121211222221222121222221211211121121111111111111", "positions_angstrom": [[6.141, 8.973, 7.609], [2.006, 3.405, 10.651], [9.391, 1.949, 9.369], [10.166, 5.298, 6.563], [0.916, 7.621, 10.074], [6.963, 2.756, 8.722], [8.332, 3.209, 9.478], [0.503, 10.394, 14.907], [1.742, 6.793, 5.791], [4.01, 8.653, 10.833], [8.683, 5.002, 7.169], [9.318, 0.446, 11.45], [7.495, 3.239, 12.53], [1.912, 8.36, 13.026], [5.403, 3.307, 6.764], [3.148, 7.397, 7.968], [1.824, 9.548, 8.292], [3.17, 6.574, 6.563], [3.683, 3.306, 8.742], [4.172, 9.455, 9.359], [7.437, 8.753, 11.561], [10.44, 2.833, 12.072], [0.494, 5.347, 11.424], [3.575, 3.295, 10.353], [4.199, 7.098, 10.437], [0.199, 6.823, 6.314], [8.494, 9.266, 6.885], [4.538, 7.1, 5.835], [6.724, 8.22, 5.314], [4.092, 1.955, 11.107], [0.029, 0.973, 13.841], [7.877, 6.436, 6.948], [0.592, 8.653, 8.879], [1.983, 4.164, 13.192], [10.077, 9.801, 9.363], [9.062, 0.414, 9.84], [0.11, 6.888, 11.255], [6.428, 9.656, 12.446], [7.638, 0.006, 9.124], [7.691, 7.164, 11.754], [3.575, 4.387, 15.441], [3.407, 5.007, 6.815], [8.854, 4.558, 8.743], [0.472, 7.717, 12.623], [5.357, 8.448, 6.252], [7.764, 4.307, 13.676], [4.016, 9.436, 6.594], [6.23, 0.649, 11.848], [8.147, 7.855, 6.103], [7.968, 3.675, 6.484], [6.979, 1.038, 6.776], [7.304, 10.127, 7.597], [5.044, 1.637, 12.378], [5.176, 5.828, 10.234], [8.228, 1.945, 13.168], [4.506, 4.257, 7.731], [0.11, 7.644, 7.716], [5.345, 5.358, 8.644], [7.933, 6.939, 13.352], [3.329, 9.028, 8.043], [9.567, 7.525, 5.335], [6.842, 2.643, 7.112], [7.943, 3.538, 11.018], [3.08, 5.236, 19.037], [2.601, 8.89, 11.651], [9.676, 1.522, 12.605], [4.426, 4.565, 10.925], [1.736, 9.591, 14.125], [6.549, 6.219, 11.038], [1.109, 3.929, 11.87], [0.218, 7.605, 18.653], [4.99, 8.984, 12.078], [10.309, 3.584, 22.684], [2.091, 5.486, 14.632], [9.873, 2.274, 18.649], [10.307, 10.274, 21.159], [5.058, 9.156, 20.871], [4.291, 7.044, 17.531], [5.02, 1.637, 18.506], [5.057, 6.434, 20.672], [5.058, 3.904, 20.862], [6.806, 3.585, 22.682], [8.616, 9.0, 17.697], [8.557, 9.159, 20.866], [5.114, 8.721, 18.635], [6.808, 5.023, 21.152], [10.31, 6.39, 22.624], [10.305, 1.141, 22.636], [5.78, 9.184, 16.611], [1.557, 9.154, 20.867], [7.923, 0.808, 16.531], [3.05, 2.387, 18.612], [1.557, 7.682, 22.256], [3.368, 8.277, 19.573], [10.44, 4.866, 16.894], [8.558, 3.909, 20.87], [1.806, 5.752, 16.775], [1.183, 3.234, 17.07], [9.913, 5.101, 18.88], [7.633, 9.575, 15.872], [5.065, 1.183, 20.675], [8.558, 6.437, 20.669], [3.305, 8.83, 22.686], [6.564, 10.242, 19.095], [6.728, 7.44, 18.539], [4.432, 1.274, 13.809], [2.265, 7.132, 18.528], [1.558, 2.435, 22.26], [5.813, 5.821, 17.604], [5.057, 7.683, 22.259], [9.01, 6.526, 16.713], [5.089, 3.878, 17.596], [10.31, 5.021, 21.153], [3.308, 6.388, 22.628], [1.562, 6.431, 20.67], [10.306, 8.832, 22.683], [3.308, 10.268, 21.158], [8.333, 5.742, 14.864], [6.807, 6.391, 22.627], [6.808, 8.832, 22.684], [8.559, 1.189, 20.675], [3.043, 4.088, 17.446], [1.56, 3.902, 20.866], [9.044, 6.898, 10.932], [3.309, 3.582, 22.683], [3.309, 5.02, 21.153], [8.557, 7.687, 22.254], [5.059, 2.437, 22.257], [3.31, 1.14, 22.627], [8.745, 7.101, 18.638], [1.554, 1.182, 20.678], [1.127, 0.496, 16.336], [7.106, 5.065, 19.028], [6.808, 10.274, 21.16], [8.35, 3.556, 18.565], [0.022, 10.404, 18.9], [2.712, 7.208, 13.849], [8.558, 2.436, 22.261], [2.1, 8.563, 17.025], [6.987, 2.187, 18.648], [6.812, 1.142, 22.635], [10.482, 5.318, 14.873], [3.94, 10.432, 18.407], [1.161, 1.545, 18.328], [3.782, 10.045, 15.809], [9.835, 9.374, 15.366], [8.643, 3.934, 16.623], [5.887, 3.04, 12.685], [5.642, 3.126, 15.232], [6.525, 5.612, 15.78], [8.383, 0.503, 18.495], [6.812, 9.664, 14.007], [4.842, 1.484, 16.513], [0.226, 9.103, 17.327]]}, "structure_after_r2SCAN": {"cell_angstrom": [10.5, 10.5, 28.0], "elements": "O O O O O O Si Si O Si Si O Si Si O O O Si O O O O O Si O Si O O O O O O Si O O Si Si Si O Si O O O O Si O O O Si O O Si Si Si O Si O O O Si O Si O O O Si O O O Si O O O Hf O Hf O O Hf O O O O O Hf Hf O O O O O O Hf O Hf O O O O Hf O O O O O O Hf Hf Hf Hf O O Hf O O O Hf Hf O O O Hf O O O Hf Hf Hf O Hf O O O Hf Hf O O Hf O O O O O Hf Nd O O O Nd O Sc O O Sc", "tags": "0100101101011100000011111000011001011101100101010000111000100011111111112112211222121222121121121111222111121211222221222121222221211211121121111111111111", "positions_angstrom": [[6.141, 8.973, 7.609], [1.901, 3.644, 10.52], [9.391, 1.949, 9.369], [10.166, 5.298, 6.563], [0.945, 7.594, 10.039], [6.963, 2.756, 8.722], [8.326, 3.21, 9.476], [0.498, 10.573, 14.758], [1.742, 6.793, 5.791], [3.973, 8.65, 10.814], [8.683, 5.002, 7.169], [9.297, 0.466, 11.44], [7.357, 3.238, 12.476], [1.808, 8.512, 12.895], [5.403, 3.307, 6.764], [3.148, 7.397, 7.968], [1.824, 9.548, 8.292], [3.17, 6.574, 6.563], [3.683, 3.306, 8.742], [4.172, 9.455, 9.359], [7.368, 8.79, 11.355], [10.322, 2.946, 11.896], [0.44, 5.509, 11.622], [3.473, 3.365, 10.335], [4.117, 7.087, 10.426], [0.199, 6.823, 6.314], [8.494, 9.266, 6.885], [4.538, 7.1, 5.835], [6.724, 8.22, 5.314], [3.861, 1.997, 11.105], [0.078, 1.204, 13.727], [7.877, 6.436, 6.948], [0.592, 8.653, 8.879], [1.94, 4.071, 13.131], [10.077, 9.801, 9.363], [9.06, 0.414, 9.832], [0.038, 7.004, 11.226], [6.383, 9.676, 12.284], [7.638, 0.006, 9.124], [7.654, 7.213, 11.591], [3.537, 4.565, 15.244], [3.407, 5.007, 6.815], [8.854, 4.558, 8.743], [0.315, 8.003, 12.495], [5.357, 8.448, 6.252], [7.516, 4.33, 13.624], [4.016, 9.436, 6.594], [6.062, 0.639, 11.649], [8.147, 7.855, 6.103], [7.968, 3.675, 6.484], [6.979, 1.038, 6.776], [7.304, 10.127, 7.597], [4.885, 1.58, 12.287], [5.122, 5.841, 10.214], [8.172, 1.99, 13.09], [4.506, 4.257, 7.731], [0.11, 7.644, 7.716], [5.345, 5.358, 8.644], [7.923, 6.965, 13.171], [3.329, 9.028, 8.043], [9.567, 7.525, 5.335], [6.842, 2.643, 7.112], [7.838, 3.567, 10.984], [3.036, 5.42, 18.796], [2.558, 9.02, 11.546], [9.632, 1.629, 12.515], [4.394, 4.577, 10.924], [1.717, 9.738, 13.993], [6.511, 6.241, 10.95], [1.028, 4.016, 11.816], [0.134, 7.763, 18.438], [4.959, 8.912, 12.072], [10.24, 3.76, 22.436], [1.982, 5.564, 14.423], [9.812, 2.45, 18.397], [10.238, 10.45, 20.911], [4.988, 9.332, 20.623], [4.206, 7.243, 17.292], [4.968, 1.831, 18.267], [4.988, 6.61, 20.424], [4.989, 4.08, 20.614], [6.736, 3.761, 22.433], [8.541, 9.162, 17.482], [8.488, 9.335, 20.618], [5.032, 8.928, 18.374], [6.738, 5.199, 20.904], [10.241, 6.566, 22.376], [10.236, 1.317, 22.388], [5.684, 9.384, 16.356], [1.487, 9.33, 20.619], [7.866, 0.976, 16.322], [2.995, 2.571, 18.419], [1.487, 7.858, 22.008], [3.288, 8.482, 19.322], [10.393, 4.986, 16.693], [8.489, 4.085, 20.622], [1.731, 5.895, 16.534], [1.14, 3.381, 16.853], [9.857, 5.257, 18.65], [7.573, 9.74, 15.689], [4.996, 1.359, 20.427], [8.488, 6.613, 20.421], [3.235, 9.006, 22.438], [6.488, 10.433, 18.845], [6.64, 7.633, 18.291], [4.267, 1.121, 13.672], [2.199, 7.316, 18.286], [1.488, 2.611, 22.012], [5.705, 6.011, 17.427], [4.988, 7.859, 22.01], [8.947, 6.687, 16.479], [5.029, 4.051, 17.415], [10.24, 5.197, 20.904], [3.239, 6.564, 22.38], [1.493, 6.607, 20.422], [10.236, 9.008, 22.435], [3.238, 10.444, 20.91], [8.258, 5.803, 14.724], [6.738, 6.567, 22.379], [6.739, 9.008, 22.436], [8.489, 1.365, 20.427], [2.987, 4.245, 17.241], [1.49, 4.078, 20.618], [9.01, 6.958, 10.761], [3.24, 3.758, 22.435], [3.239, 5.196, 20.905], [8.487, 7.863, 22.006], [4.99, 2.613, 22.009], [3.241, 1.316, 22.379], [8.657, 7.258, 18.398], [1.484, 1.358, 20.43], [1.136, 0.665, 16.173], [7.073, 5.271, 18.785], [6.738, 10.45, 20.912], [8.285, 3.723, 18.344], [-0.051, 10.583, 18.679], [2.558, 7.268, 13.616], [8.489, 2.612, 22.013], [2.008, 8.707, 16.79], [6.929, 2.371, 18.433], [6.743, 1.318, 22.387], [10.398, 5.396, 14.663], [3.854, 10.632, 18.122], [1.118, 1.707, 18.129], [3.711, 10.309, 15.618], [9.801, 9.584, 15.179], [8.57, 4.106, 16.392], [5.759, 2.953, 12.641], [5.543, 3.434, 15.061], [6.426, 5.749, 15.619], [8.326, 0.679, 18.268], [6.893, 9.752, 13.791], [4.808, 1.719, 16.282], [0.157, 9.258, 17.127]]}, "notes_on_the_results": {"known_limit": "Where our DFT code holds a lanthanide's 4f shell in the core, it uses pslibrary's PAW files with an added f projector. That projector was set by agreement with VASP, so a repeat in VASP isn't wholly independent. "}, "run_times": ["melt and quench of 2 cells with the learned potential PET-MAD, 64 runs (154 atoms): 2,997 to 4,966 s each on 4 vCPUs (AMD EPYC, Intel Xeon).", "r²SCAN relaxation in our DFT code, 128 runs (154 atoms): 98 to 805 s each on 16 vCPUs (AMD EPYC, Intel Xeon).", "HSE06 single point in our DFT code, 4 runs (154 atoms): 372 to 585 s each on 16 vCPUs (AMD EPYC)."]}